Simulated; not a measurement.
{"formula": "MgB2", "space_group": "P6/mmm", "property": "relaxed structure and ground state", "method": {"name": "revPBE", "program": "dft", "in_general": "The crystal is relaxed with density functional theory in a plane-wave PAW code, using revPBE, a GGA functional, with spin. DFT starts from a learned potential's guess (PET-MAD or PET-OMat) where that lies near the starting structure, and from the starting structure too where the guess goes far. A few collinear magnetic orders are tried wherever a moment survives, and the relaxation keeps the starting symmetry unless such an order lowers it. All this is at 0 K, for perfectly ordered crystals, without zero-point energy, spin–orbit coupling, a Hubbard U or long-range dispersion forces."}, "structure": {"cell": {"a": 3.092, "c": 3.55}, "sites": [["Mg", "1a", 0, 0, 0], ["B", "2d", "1/3", "2/3", 0.5]], "relaxed_in": "revPBE", "starting_structure": "a measured one from the Crystallography Open Database", "before_relaxation": {"space_group": "P6/mmm", "cell": {"a": 3.085, "c": 3.523}, "sites": [["Mg", "1a", 0, 0, 0], ["B", "2d", "1/3", "2/3", 0.5]]}}, "values": {"volume_Å3_per_atom": 9.8, "density_g_per_cm3": 2.59, "formation_energy_eV_per_atom": -0.124, "band_gap_eV": 0.0, "magnetic_order": "none"}, "measured": ["Measured at an unlisted temperature: a = 3.085 Å and c = 3.523 Å (J. Appl. Chem. USSR, engl. trans. 44, 970, 1971; COD 1000026). The relaxed volume is 1.2% larger."], "notes_on_the_results": {"notes": ["Relaxed MgB₂: space group P6/mmm, 3 atoms in the primitive cell, 9.80 Å³ per atom, 2.59 g/cm³", "Neighbours: Mg has 12 B at 2.52 Å and 6 Mg at 3.09 Å. B has 3 B at 1.79 Å and 6 Mg at 2.52 Å.", "Formation energy: −0.124 eV per atom, from hcp Mg (space group P6_3/mmc) and α-rhombohedral B (space group R-3m).", "Magnetism: no moments survive from a start with parallel spins.", "Band gap (revPBE): none, so it is a metal. The density of states at the Fermi level, averaged over about 0.1 eV, is 0.23 per eV per atom."]}, "run_times": {"this_calculation": ["revPBE single point, 3 runs (3 atoms): from 1 s (448 k-points, spin-polarised) to 4 s (1,210 k-points, spin-polarised, light settings) on 4 vCPUs (Intel Xeon), summing to 8 s.", "revPBE relaxation, 2 runs (3 atoms): 3 s (1,584 k-points, 6 steps) and 11 s (8,379 k-points, 5 steps) on 4 vCPUs (Intel Xeon).", "revPBE single point with band energies (3 atoms, 1,859 k-points, bands at 500 k-points): 2 s on 4 vCPUs (Intel Xeon).", "Together these used 96 vCPU-seconds."]}}